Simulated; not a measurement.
{"formula": "Li7TaO6", "space_group": "R3", "property": "point defect", "of": {"defect": "Ni on Li's site", "site": ["Li", "9b", 0.0163, 0.7291, 0.564]}, "method": {"name": "DD-RSH-CAM supercell at one k-point, with the atoms held where r²SCAN left them after a search in PBEsol, and corrected for its size", "program": "VASP 6.6.1, with our DFT code for the band gap and the permittivities, and pydefect 0.10.1 for the correction", "known_error": "Only four levels of V to Ni in semiconductors were checked, which were 0.5 eV from measured ones on average and up to 1.2."}, "notes": ["Where Ni has a partly filled d or f shell, its levels are less sure, since its structures and spins are r²SCAN's, and a hybrid too can misplace such a shell.", "The remaining notes are on the crystal's structure and ground state.", "In a wide-gap oxide of Ti, V, Nb, Ta, Mo or W, the gap in r²SCAN is typically 0 to 15% below the measured edge of absorption, by our tests."], "caution": "Some of these results are doubtful; see the notes after them.", "structure": {"cell": {"a": 5.516, "c": 14.574}, "sites": [["Li", "3a", 0, 0, 0], ["Li", "9b", 0.0059, 0.3893, 0.4619], ["Li", "9b", 0.0163, 0.7291, 0.564], ["Ta", "3a", 0, 0, 0.3475], ["O", "9b", 0.0487, 0.6766, 0.0949], ["O", "9b", 0.0555, 0.3539, 0.932]], "relaxed_in": "r²SCAN", "starting_structure": "a calculated one from the Materials Project"}, "values": {"host_band_gap_eV": 8.18, "stable_charges": [3, 2, 1, 0, -1], "further_charges_may_be_stable": true, "transition_levels": [{"charges": "+3/+2", "above_valence_band_eV": 0.71, "below_conduction_band_eV": 7.47}, {"charges": "+2/+1", "above_valence_band_eV": 1.05, "below_conduction_band_eV": 7.13}, {"charges": "+1/0", "above_valence_band_eV": 5.98, "below_conduction_band_eV": 2.2}, {"charges": "0/-1", "above_valence_band_eV": 7.72, "below_conduction_band_eV": 0.46}]}, "ground_state": {"method": "r²SCAN", "program": "our DFT code", "energy_above_hull_meV_per_atom": 35, "magnetic_order": "none"}, "notes_on_the_results": {"notes": ["Charges from +3 to −1 were calculated, in a supercell of 84 atoms whose images lie 9.7 Å apart. There, at one mean-value k-point, away from Γ, VASP relaxed 25 defect structures with PBEsol, and then, with r²SCAN, the best at each charge that the defect held. A relaxation stops, often at its first step in the second functional, once it is predicted to gain under 4 meV more in the first or 8 meV in the second, and that gain is counted. One that runs out of steps may have up to 50 meV left. The size correction (after Kumagai and Oba) uses a static permittivity of 11.4 to 14.2 by axis. Of three sites it is on the one that is lowest at a charge of +1, by 0.51 and 0.69 eV in PBEsol. Its other charges were started only there, and on another site its levels may differ.", "VASP then ran DD-RSH-CAM on five of the defect's structures and on the perfect cell, with the atoms held. Those are the states that were stable in r²SCAN or might become so, and the hybrid hasn't tested any other charge. The valence-band top is the perfect cell's highest level, moved by r²SCAN's step from its k-point to the true top, and the gap of 8.2 eV is DD-RSH-CAM's by our DFT code. These values leave out spin–orbit coupling, which narrows the ground state's gap by 0.05 eV. DD-RSH-CAM's share of exact exchange falls from 100% at short range to 31% at long range, which is the inverse of the crystal's electronic permittivity, and is half way between at 0.4 Å. Where a band edge is made of d levels whose shell isn't full, DD-RSH-CAM's gap can be far too wide: by 1 to 3 eV in the monoxides from MnO to NiO (Liu et al., 2020, J. Phys.: Condens. Matter 32, 015502). In our tests it is 0.7 eV too wide in TiO₂, whose shell is empty, and in LiCoO₂, whose cobalt has no moment, it is 6.5 eV where HSE06 gives 4.2.", "As the Fermi level rises through the gap, the defect's charge goes from +3 to +2, then +1, then 0, then −1. (+3/+2) lies 0.71 eV above the valence-band top and 7.47 eV below the conduction-band bottom. (+2/+1) lies 1.05 eV above the valence-band top and 7.13 eV below the conduction-band bottom. (+1/0) lies 5.98 eV above the valence-band top and 2.20 eV below the conduction-band bottom. (0/−1) lies 7.72 eV above the valence-band top and 0.46 eV below the conduction-band bottom.", "Counting from the valence-band top, the study from r²SCAN's energies, in HSE06's gap of 6.1 eV, has (+3/+2) at 0.26 eV; (+2/+1) at 1.26 eV; (+1/0) at 3.26 eV; (0/−1) at 4.45 eV. That puts (+3/+2) 5.84 eV, (+2/+1) 4.84 eV, (+1/0) 2.83 eV and (0/−1) 1.65 eV below HSE06's conduction-band bottom.", "At a charge of +1, with two unpaired electrons and 92% of the atoms' spin on one Ni, it has 4 O at 1.90 to 2.12 Å and 1 Li at 2.54 Å, where Li had 4 O at 1.94 to 1.98 Å and 1 Li at 2.34 Å, and lies 0.3 Å off the site, and one Li atom has moved 0.9 Å towards the defect's site. At a charge of 0, with one unpaired electron and 93% of the atoms' spin on one Ni, it has 3 O at 1.88 to 2.10 Å, where Li had 4 O at 1.94 to 1.98 Å and 1 Li at 2.34 Å (of which 1 Li is now 2.82 Å away and 2 O are now 2.59 to 3.00 Å away), and lies 1.0 Å off the site. At a charge of +2, with one unpaired electron and 67% of the atoms' spin on one Ni, it has 5 O at 1.85 to 2.03 Å, where Li had 4 O at 1.94 to 1.98 Å and 1 Li at 2.34 Å (of which 1 Li is now 2.62 Å away), and lies 0.4 Å off the site, and one Li atom has moved 1.0 Å towards the defect's site. At a charge of −1, it has 2 O at 1.87 Å, where Li had 4 O at 1.94 to 1.98 Å and 1 Li at 2.34 Å (of which 1 Li is now 2.61 Å away and 2 O are now 2.61 to 2.93 Å away), and lies 0.8 Å off the site. At a charge of +3, with two unpaired electrons and 63% of the atoms' spin on one Ni, it has 5 O at 1.80 to 2.02 Å, where Li had 4 O at 1.94 to 1.98 Å and 1 Li at 2.34 Å (of which 1 Li is now 2.63 Å away), and lies 0.3 Å off the site, and one Li atom has moved 0.9 Å towards the defect's site.", "At a charge of +3, DD-RSH-CAM leaves a force of 2.8 eV/Å, net of any in the perfect cell, on an atom, so that state might gain up to some tenths of an eV by relaxing.", "No charge more positive than +3 was calculated, though it may reach one, so a level may be missing. Only the nearest neighbours are listed, so longer bonds may be left out.", "In the study in r²SCAN, the last hole at a charge of +3 is bound hardly more deeply, if at all, than one that traps itself in the perfect crystal, which gains 0.92 eV with its self-interaction avoided. So it may belong or pass to the host, and that charge may not be stable."]}, "run_times": {"this_property": ["Our DFT code, r²SCAN DFPT permittivity and Born charges with their ground state (14 atoms, 4×4×4 k-mesh, further k-points of its own for the field's response): 6 s on 16 vCPUs (Intel Xeon).", "Our DFT code, RPA@r²SCAN dielectric matrix at one q-point with its ground state (14 atoms, 4 k-points, 1,149 empty bands, 150 eV screening cutoff): 9 s on 16 vCPUs (AMD EPYC).", "Our DFT code, DD-RSH-CAM single point (14 atoms, 50 k-points): 26 s on 16 vCPUs (AMD EPYC).", "Our DFT code, DD-RSH-CAM's screened stand-in single point with band energies (14 atoms, 50 k-points, bands at 4 k-points): 43 s on 16 vCPUs (AMD EPYC).", "Our DFT code, HSE06 single point with band energies (14 atoms, 50 k-points, bands at 4 k-points): 29 s on 16 vCPUs (AMD EPYC).", "Our DFT code, r²SCAN single point with band energies (14 atoms, 196 k-points, bands at 4 k-points): 10 s on 4 vCPUs (AMD EPYC).", "Our DFT code, r²SCAN DFPT Γ-point phonons, permittivity and Born charges with their ground state (14 atoms, 4×4×4 k-mesh, further k-points of its own for the field's response): 13 s on 16 vCPUs (AMD EPYC).", "pydefect, finite-size charge corrections, 31 runs: 2 to 4 s each on 4 vCPUs, summing to 76 s.", "Its runs, timed or not, include those on the perfect crystal, and the semilocal search for the defect's structures."]}}